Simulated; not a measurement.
{"formula": "TiTaNi", "space_group": "Fddd", "property": "electric field gradients and quadrupole couplings", "method": {"name": "r²SCAN", "program": "our DFT code", "known_error": "In our tests on 74 crystals, none a known magnet or with a U, 83 quadrupole couplings lay typically 10% from the measured ones, but small ones can be far off, and in four salts with nearly degenerate d orbitals Fe's Mössbauer splittings were mostly 1.6 to 3 times too large."}, "notes": ["The gradients are for atoms at rest. Vzz is the tensor's principal value of largest size. A coupling is the size of eQVzz/h, for the isotope's tabulated quadrupole moment Q (Stone, IAEA, INDC(NDS)-0833, 2021).", "Spin–orbit coupling is left out, which can move the gradients at and beside Ta. In our tests it moved some heavy elements' by next to nothing, and Bi's in Bi₂Se₃ by over half.", "The gradient at Ni is less sure than the known error says. In our repeats of gradients over 0.3 × 10²¹ V/m² that passed our other checks, our DFT code's and VASP's sizes differed by over a quarter at 17 of 48 sites of Ni and 12 of 44 of Ir, against 4% of all others.", "The gradients are those of the magnetic state, whose order, uneven filling of the orbitals or slight distortion can give a site a gradient or an asymmetry that the structure's symmetry forbids. Where it makes a site's atoms differ, the largest is given. An NQR line leaves out the hyperfine field of that order, which would split it."], "caution": "Some of these results are doubtful; see the notes after them.", "structure": {"origin_choice": 2, "cell": {"a": 4.819, "b": 8.399, "c": 17.859}, "sites": [["Ti", "16g", 0.125, 0.125, 0.0473], ["Ta", "16f", 0.125, 0.4548, 0.125], ["Ni", "16g", 0.125, 0.125, 0.5006]], "relaxed_in": "r²SCAN", "starting_structure": "a calculated one from the Alexandria database"}, "values": {"sites": {"Ti": {"Vzz_1e21_V_per_m2": -2.08, "asymmetry": 0.96, "Vzz_axis": "at 40° to its shortest bond (to Ni)", "isotope": "49Ti", "quadrupole_coupling_size_MHz": 12.4, "highest_NQR_line_MHz": 2.4}, "Ta": {"Vzz_1e21_V_per_m2": -21.5, "asymmetry": 0.73, "isotope": "181Ta", "quadrupole_coupling_size_MHz": 1646, "highest_NQR_line_MHz": 333}, "Ni": {"Vzz_1e21_V_per_m2": -3.49, "asymmetry": 0.84, "isotope": "61Ni", "quadrupole_coupling_size_MHz": 13.7, "highest_NQR_line_MHz": 7.59}}}, "ground_state": {"method": "r²SCAN", "program": "our DFT code", "energy_above_hull_meV_per_atom": 16, "magnetic_order": "ferromagnetic", "kind_of_order_is_decided_in_this_method": false}, "notes_on_the_results": {"notes": ["At Ta and Ni, a coarser mesh of k-points may change the gradient by up to a quarter, or by 0.04 × 10²¹ V/m² where it is small.", "Where the asymmetry is near 1, Vzz's sign and axis say little.", "The remaining notes are on the crystal's structure and ground state.", "Another structure of this formula, one from Alexandria in space group Fmmm, lies 9 meV per atom below the crystal.", "The magnetic order is undecided, since the lowest states are too close to rank with confidence. DFT often gives a metal weak moments that the real one lacks, so this one's may not be real."]}, "run_times": {"this_property": ["Our DFT code, r²SCAN single point with electric field gradients, 2 runs (12 atoms, spin-polarised): 36 s (480 k-points) and 2.5 min (1,296 k-points) on 16 vCPUs."]}}